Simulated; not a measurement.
{"formula": "NdPO4", "space_group": "P2_1/c", "property": "relaxed structure and ground state", "method": {"name": "BEEF-vdW", "program": "VASP 6.6.1", "in_general": "The crystal is relaxed with density functional theory in VASP, a plane-wave PAW code, using BEEF-vdW, a nonlocal van der Waals functional that was trained on molecules, solids and surfaces, with spin. DFT starts from a learned potential's guess (PET-MAD or PET-OMat) where that lies near the starting structure, and from the starting structure too where the guess goes far. A few collinear magnetic orders are tried wherever a moment survives, and the relaxation keeps the starting symmetry unless such an order lowers it. All this is at 0 K, for perfectly ordered crystals, without zero-point energy, spin–orbit coupling or a Hubbard U. VASP gives the energies, forces and stresses, and our own optimiser moves the atoms and the cell, with the stress corrected for the finite cutoff.", "caveats": ["Holding 4f in the core can leave false steps in formation energy against La and Lu, which keep it in the valence. We haven't measured them in BEEF-vdW. A frozen 4f shell overstates the lanthanides' contraction. In our r²SCAN tests against measured cells, insulators' volumes were typically 2% too large with Pr or Nd and 1 to 2% too small with Dy to Tm, against 0.5% too large with Y, La or Lu.", "Our PAW files hold the 4f electrons of Nd in the core, as those of a trivalent ion, so its 4f moments and levels are left out unless a method treats that shell by name."]}, "notes": ["Nd is calculated as trivalent, with its 4f electrons held in the core, so their moment and levels are left out.", "Holding 4f in the core can leave false steps in formation energy against La and Lu, which keep it in the valence. We haven't measured them in BEEF-vdW. A frozen 4f shell overstates the lanthanides' contraction. In our r²SCAN tests against measured cells, insulators' volumes were typically 2% too large with Pr or Nd and 1 to 2% too small with Dy to Tm, against 0.5% too large with Y, La or Lu."], "structure": {"cell": {"a": 6.473, "b": 7.058, "c": 8.229, "beta": 125.9}, "sites": [["Nd", "4e", 0.1873, 0.1569, 0.2846], ["P", "4e", 0.3083, 0.6608, 0.1971], ["O", "4e", 0.1182, 0.6693, 0.6186], ["O", "4e", 0.1889, 0.505, 0.2502], ["O", "4e", 0.3375, 0.6018, 0.0302], ["O", "4e", 0.4166, 0.2103, 0.1258]], "relaxed_in": "BEEF-vdW", "starting_structure": "a measured one from the Crystallography Open Database", "before_relaxation": {"space_group": "P2_1/c", "cell": {"a": 6.405, "b": 6.95, "c": 8.123, "beta": 126.33}, "sites": [["Nd", "4e", 0.1823, 0.1581, 0.2818], ["P", "4e", 0.309, 0.6626, 0.1963], ["O", "4e", 0.1172, 0.6669, 0.6185], ["O", "4e", 0.1928, 0.5046, 0.2498], ["O", "4e", 0.3326, 0.604, 0.0253], ["O", "4e", 0.4122, 0.2153, 0.1249]]}}, "values": {"volume_Å3_per_atom": 12.69, "density_g_per_cm3": 5.22, "formation_energy_eV_per_atom": -2.997, "band_gap_eV": 5.74, "least_direct_gap_eV": 5.79, "magnetic_order_without_4f_moments": "none"}, "measured": ["Measured at an unlisted temperature: a = 6.405 Å, b = 6.950 Å, c = 8.123 Å and β = 126.33° (Ni et al., American Mineralogist 80, 21, 1995; COD 9001650). The relaxed volume is 4.5% larger. In the measured cell, the relaxed fractional coordinates put every atom within 0.05 Å of its measured place."], "notes_on_the_results": {"notes": ["Relaxed NdPO₄: space group P2_1/c, 24 atoms in the primitive cell, 12.69 Å³ per atom, 5.22 g/cm³", "Neighbours: Nd has 9 O at 2.46 to 2.81 Å [1 more O at 3.29 Å]. P has 4 O (1 at 1.54, 2 at 1.55 and 1 at 1.56 Å). O1 has 1 P at 1.56 Å and 3 Nd (1 at 2.58, 1 at 2.69 and 1 at 2.81 Å). O2 has 1 P at 1.55 Å and 2 Nd at 2.47 and 2.52 Å. O3 has 1 P at 1.55 Å and 2 Nd at 2.46 and 2.54 Å. O4 has 1 P at 1.54 Å and 2 Nd at 2.47 and 2.52 Å.", "Formation energy: −2.997 eV per atom, from double hcp Nd (space group P6_3/mmc), black P (space group Cmce; measured enthalpies start from red P or else from white P, which lies higher) and O₂ molecules.", "Magnetism: no moments survive from a start with parallel spins. Nd's 4f moment is left out, since its 4f electrons are held in the core.", "Band gap (BEEF-vdW): 5.74 eV, indirect, from the zone-boundary point k = (0.5, 0, 0) to Γ. The least direct gap is 5.79 eV, at Γ. Here k is in the reciprocal axes of the conventional cell."]}, "run_times": {"this_calculation": ["The learned potential PET-OMat, first guess at the structure, which DFT may not use (24 atoms): 10 s on 4 vCPUs (Intel Xeon).", "VASP, BEEF-vdW single point, 2 runs (24 atoms): 2.5 min (16 k-points, spin-polarised, light settings) and 3.1 min (72 k-points) on 32 vCPUs (AMD EPYC).", "The learned potential PET-OMat, finite-difference Hessian to precondition DFT's relaxation (24 atoms): 14 s on 4 vCPUs (AMD EPYC).", "VASP, BEEF-vdW relaxation (24 atoms, 16 k-points, 3 steps): 3.8 min on 32 vCPUs (AMD EPYC).", "VASP, BEEF-vdW single point with band energies (24 atoms, 36 k-points, bands at 110 k-points): 3.4 min on 32 vCPUs (AMD EPYC).", "Together these used 6.9 vCPU-hours."]}}